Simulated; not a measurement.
{"subject": "Diffusion of Zn in place of Rh, with one Rh vacancy, along the Σ5 (310)[001] symmetric tilt boundary of RhAl (CsCl type)", "series": ["Vacancies, alone or with a guest, diffusing along the Σ5 (310)[001] symmetric tilt boundary of RhAl (CsCl type), in which the moving element changes", "Diffusion of Zn in place of Rh, with one Rh vacancy, along grain boundaries of RhAl (CsCl type), in which the boundary changes"], "method": "Plane-wave PAW r²SCAN, at a cutoff of 450 eV, with no spin–orbit coupling, zero-point energy, tunnelling or entropy. The periodic cell has 156 sites and one defect, 8.9 Å from its images. Its size is fixed, as are the atoms at its second boundary, 12.7 Å away. The perfect crystal's cell has 128 sites, and meshes that are about as dense. The perfect crystal's lowest form was also relaxed in r²SCAN in a cell of 432 sites. That changes its lowest energy by -0.11 eV in r²SCAN, and the segregation energies count from there. PBEsol and RPBE take r²SCAN's change. The perfect crystal's barriers are still the smaller cell's. A learned potential proposed the defect's forms and the hops between them, some of several atoms at once, within about 4.5 Å of the boundary. An optimiser of ours then relaxed on r²SCAN's forces the forms that might be lowest, and the forms and saddles of the lowest routes, aiming at 0.03 eV/Å, on 5 k-points and with a Gaussian smearing of 0.25 eV. Those runs had no spin. It passed by those of the host's hops that the potential, corrected by the case's DFT results, put about 0.3 eV or more under their route's top. Hops in which atoms pass from site to site in a ring round the cell, or that take an antisite about half its width from the rest of the defect, were left out. Each relaxed hop was traced from end to end, in steps that move no atom by more than about 1 Å, so a short one may have no points but its ends and its top. No frequencies were calculated. Each energy is a single point on 27 k-points, with a search for lower electronic states, extrapolated from a smearing of 0.15 eV. There the program solves a few k-points and interpolates to the rest, and the search's trials take a coarser mesh. The other methods are such single points on r²SCAN's deciding structures, on 27 k-points, scaled to their own volume of RhAl: PBEsol (360 eV, lengths × 0.9977) and RPBE (360 eV, lengths × 1.0142). Lengths, charges and moments are r²SCAN's. A route is a chain of hops that carries Zn on without end, at least partly along the named direction, and its migration barrier is its highest point over that defect's lowest form. A guest and its vacancy or extra atom travel together, within about half the cell's width, so routes on which they part are left out. Of the host's atoms only Rh was sent from site to site, so forms and routes with antisites weren't sought, though any that turned up count. They could raise or lower the barrier. Each migration barrier counts from the lowest state in its own cell, so where the boundary binds the mover it can have a higher one than the crystal and still carry more.", "known_errors": "In random cases without a gap, a second search, twice as hard and on another potential, changed the easiest direction's value by 0.03 eV on average (2% of the mean value), and by over 0.1 eV in 4 of 32, and the other direction's by 0.02 eV on average (1% of the mean value), and by over 0.1 eV in 3 of 32. In tests, mostly of metals' grain boundaries, a new search in a cell of about twice the area changed the easiest direction's value by 0.15 eV on average (8% of the mean value), and by over 0.1 eV in 7 of 12, and the other direction's by 0.13 eV on average (6% of the mean value), and by over 0.1 eV in 3 of 11. One ordered boundary or interface at 0 K isn't a real one, which is more disordered and has many routes. ", "lab_check": "Too few measurements could be compared to pass or fail our migration barriers in conducting compounds. The mean error of r²SCAN was 1.56 eV for 3 loosely measured activation energies of guests in films of TiN (205% of their size, with all of ours too high). Such measurements disagree widely, and a film may have open gaps between its grains.", "clean_boundary": {"method": "r²SCAN", "crystal": "CsCl type", "sigma": 5, "disorientation_deg": 36.87, "energy_J_m2": 1.503, "excess_volume_A": 0.47, "work_of_separation_J_m2": 3.5, "roomiest_hole_radius_A": 2.24, "roomiest_hole_radius_in_the_bulk_A": 1.67, "repeat_in_coincidence_cells": 1, "found_by": "A search of 1,000 trials on interatomic potentials, ranked by the learned PET-MAD, varied the grains' slide, the boundary's number of atoms and its repeat, at the crystal's composition. r²SCAN relaxed the lowest candidates, and this is the lowest of those that ended soundly, or the simplest that ties with it."}, "doubts": ["Some of these results are doubtful; see the notes after them."], "in_the_perfect_crystal": [{"defect": "Zn in place of Rh, with one Rh vacancy", "searched": {"PET-MAD": {"starts": 20, "forms": 4, "paths": 14}, "r²SCAN": {"forms": 4, "paths": 2}}, "forms": [{"form": "A", "Zn": {"neighbours_A": {"Al": [2.6, 2.6, 2.61, 2.61, 2.61, 2.61, 2.66, 2.66], "Rh": [2.9, 2.9, 2.94, 2.94, 3.02, 3.02]}, "next_atom_beyond_those_A": 4.17, "Voronoi_volume_A3": 13.6, "from_the_nearest_Rh_site_A": 0.08, "Bader_charge_e": -0.42}, "emptiest_Rh_site_before_it_was_emptied": {"neighbours_A": {"Al": [2.58, 2.58, 2.58, 2.58, 2.58, 2.58, 2.58, 2.58], "Rh": [2.98, 2.98, 2.98, 2.98, 2.98, 2.98]}, "next_atom_beyond_those_A": 4.21, "Voronoi_volume_A3": 13.2}, "nearest_atom_to_that_site_now_A": 2.43, "Zn_to_that_A": 4.13, "over_the_lowest_form_eV": {"r²SCAN": 0.0}}, {"form": "B", "Zn": {"neighbours_A": {"Al": [2.59, 2.59, 2.59, 2.63, 2.64, 2.64, 2.67, 2.69], "Rh": [2.88, 2.88, 2.88, 3.04, 3.04, 3.04]}, "next_atom_beyond_those_A": 4.12, "Voronoi_volume_A3": 13.7, "from_the_nearest_Rh_site_A": 0.12, "Bader_charge_e": -0.44}, "emptiest_Rh_site_before_it_was_emptied": {"neighbours_A": {"Al": [2.58, 2.58, 2.58, 2.58, 2.58, 2.58, 2.58, 2.58], "Rh": [2.98, 2.98, 2.98, 2.98, 2.98, 2.98]}, "next_atom_beyond_those_A": 4.21, "Voronoi_volume_A3": 13.2}, "nearest_atom_to_that_site_now_A": 2.37, "Zn_to_that_A": 5.04, "over_the_lowest_form_eV": {"r²SCAN": 0.05}}, {"form": "C", "Zn": {"neighbours_A": {"Al": [2.61, 2.61, 2.61, 2.61, 2.61, 2.61, 2.61, 2.61], "Rh": [2.86, 2.94, 2.94, 2.94, 2.95]}, "next_atom_beyond_those_A": 4.18, "Voronoi_volume_A3": 13.6, "from_the_nearest_Rh_site_A": 0.04, "Bader_charge_e": -0.9}, "emptiest_Rh_site_before_it_was_emptied": {"neighbours_A": {"Al": [2.58, 2.58, 2.58, 2.58, 2.58, 2.58, 2.58, 2.58], "Rh": [2.98, 2.98, 2.98, 2.98, 2.98, 2.98]}, "next_atom_beyond_those_A": 4.21, "Voronoi_volume_A3": 13.2}, "nearest_atom_to_that_site_now_A": 2.48, "Zn_to_that_A": 3.02, "over_the_lowest_form_eV": {"r²SCAN": 0.07}}], "main_hops": [{"hop": 1, "between_forms": ["C", "C"], "atoms_that_move_A": [["Zn", 3.05]], "Zn_at_the_top": {"neighbours_A": {"Al": [2.32, 2.33, 2.33, 2.33]}, "next_atom_beyond_those_A": 3.33, "Voronoi_volume_A3": 16.9, "Bader_charge_e": -1.07}, "top_over_its_two_ends_eV": {"r²SCAN": [2.24, 2.24]}, "top_over_the_lowest_form_eV": {"r²SCAN": 2.31}}, {"hop": 2, "between_forms": ["A", "C"], "atoms_that_move_A": [["Rh", 3.03]], "Rh_at_the_top": {"neighbours_A": {"Al": [2.32, 2.32, 2.33, 2.33]}, "next_atom_beyond_those_A": 3.28, "Voronoi_volume_A3": 16.9, "Bader_charge_e": -1.79}, "top_over_its_two_ends_eV": {"r²SCAN": [3.59, 3.53]}, "top_over_the_lowest_form_eV": {"r²SCAN": 3.59}}], "lowest_route_in_any_direction": {"hops_in_a_repeat": 5, "repeat_A": 2.98, "highest_hop": 2, "migration_barrier_eV": {"r²SCAN": 3.59, "PBEsol": 3.5, "RPBE": 3.13}}}], "at_the_boundary": [{"defect": "Zn in place of Rh, with one Rh vacancy", "searched": {"PET-MAD": {"starts": 91, "forms": 116, "paths": 315}, "r²SCAN": {"forms": 35, "paths": 26, "further_tops_looked_at": 9}}, "forms": [{"form": "A", "Zn": {"height_A": 1.23, "neighbours_A": {"Rh": [2.43, 2.78, 2.8, 2.81], "Al": [2.56, 2.6, 2.63, 2.67, 2.71, 2.79]}, "next_atom_beyond_those_A": 3.26, "Voronoi_volume_A3": 15.1, "from_the_nearest_Rh_site_A": 0.13}, "emptiest_Rh_site_before_it_was_emptied": {"height_A": 1.29, "neighbours_A": {"Al": [2.47, 2.47, 2.51, 2.51, 2.69, 2.69], "Rh": [2.59, 2.89, 2.92, 2.98, 2.98]}, "next_atom_beyond_those_A": 3.3, "Voronoi_volume_A3": 14.3}, "nearest_atom_to_that_site_now_A": 2.37, "Zn_to_that_A": 3.09, "over_the_lowest_form_eV": {"r²SCAN": 0.0}}, {"form": "B", "Zn": {"height_A": 1.22, "neighbours_A": {"Rh": [2.43, 2.82, 2.87, 2.87, 2.89], "Al": [2.57, 2.58, 2.64, 2.64, 2.73, 2.77]}, "next_atom_beyond_those_A": 3.28, "Voronoi_volume_A3": 14.6, "from_the_nearest_Rh_site_A": 0.08}, "emptiest_Rh_site_before_it_was_emptied": {"height_A": 1.29, "neighbours_A": {"Al": [2.47, 2.47, 2.51, 2.51, 2.69, 2.69], "Rh": [2.59, 2.89, 2.92, 2.98, 2.98]}, "next_atom_beyond_those_A": 3.3, "Voronoi_volume_A3": 14.3}, "nearest_atom_to_that_site_now_A": 2.36, "Zn_to_that_A": 3.91, "over_the_lowest_form_eV": {"r²SCAN": 0.09}}, {"form": "C", "Zn": {"height_A": 0.0, "neighbours_A": {"Rh": [2.62, 2.69, 2.69], "Al": [2.65, 2.65, 2.68]}, "next_atom_beyond_those_A": 3.13, "Voronoi_volume_A3": 18.6, "from_the_nearest_Rh_site_A": 1.52}, "emptiest_Rh_site_before_it_was_emptied": {"height_A": 1.29, "neighbours_A": {"Al": [2.47, 2.47, 2.51, 2.51, 2.69, 2.69], "Rh": [2.59, 2.89, 2.92, 2.98, 2.98]}, "next_atom_beyond_those_A": 3.3, "Voronoi_volume_A3": 14.3}, "nearest_atom_to_that_site_now_A": 1.52, "Zn_to_that_A": 1.52, "over_the_lowest_form_eV": {"r²SCAN": 0.17}}, {"form": "D", "Zn": {"height_A": 1.37, "neighbours_A": {"Rh": [2.53, 2.63, 2.68, 2.7, 2.74], "Al": [2.58, 2.62, 2.7, 2.79, 2.97, 3.22]}, "next_atom_beyond_those_A": 3.87, "Voronoi_volume_A3": 15.5, "from_the_nearest_Rh_site_A": 2.38}, "antisites": ["Al on Rh, 4.2 Å from the empty site", "Zn on Al, 2.5 Å from the empty site"], "element_of_the_empty_site": "Rh", "emptiest_Rh_site_before_it_was_emptied": {"height_A": 2.08, "neighbours_A": {"Al": [2.53, 2.53, 2.57, 2.57, 2.61, 2.61, 2.73, 2.73], "Rh": [2.89, 2.98, 2.98, 3.02, 3.04]}, "next_atom_beyond_those_A": 4.15, "Voronoi_volume_A3": 13.9}, "nearest_atom_to_that_site_now_A": 0.1, "Zn_to_that_A": 4.84, "host_atoms_well_off_their_sites": 1, "over_the_lowest_form_eV": {"r²SCAN": 1.67}}, {"form": "E", "Zn": {"height_A": 3.18, "neighbours_A": {"Al": [2.54, 2.54, 2.57, 2.61, 2.68, 2.68, 2.7, 2.73], "Rh": [2.74, 2.88, 2.92, 2.93, 3.16]}, "next_atom_beyond_those_A": 3.34, "Voronoi_volume_A3": 13.7, "from_the_nearest_Rh_site_A": 0.15}, "emptiest_Rh_site_before_it_was_emptied": {"height_A": 0.0, "neighbours_A": {"Al": [2.62, 2.62, 2.62, 2.62, 2.69, 2.69, 2.69, 2.69], "Rh": [2.98, 2.98, 3.15, 3.15, 3.3, 3.3]}, "next_atom_beyond_those_A": 4.16, "Voronoi_volume_A3": 15.0}, "nearest_atom_to_that_site_now_A": 2.52, "Zn_to_that_A": 4.4, "over_the_lowest_form_eV": {"r²SCAN": 2.11}}, {"form": "F", "Zn": {"height_A": 3.13, "neighbours_A": {"Al": [2.59, 2.59, 2.62, 2.62, 2.66, 2.66, 2.72, 2.73], "Rh": [2.82, 2.88, 2.94, 2.94, 2.98]}, "next_atom_beyond_those_A": 4.14, "Voronoi_volume_A3": 14.1, "from_the_nearest_Rh_site_A": 0.07}, "emptiest_Rh_site_before_it_was_emptied": {"height_A": 0.0, "neighbours_A": {"Al": [2.62, 2.62, 2.62, 2.62, 2.69, 2.69, 2.69, 2.69], "Rh": [2.98, 2.98, 3.15, 3.15, 3.3, 3.3]}, "next_atom_beyond_those_A": 4.16, "Voronoi_volume_A3": 15.0}, "nearest_atom_to_that_site_now_A": 2.6, "Zn_to_that_A": 3.22, "over_the_lowest_form_eV": {"r²SCAN": 2.2}}, {"form": "G", "Zn": {"height_A": 1.97, "neighbours_A": {"Rh": [2.48, 2.63, 2.86, 3.03], "Al": [2.52, 2.55, 2.67, 2.7, 2.71, 2.76, 2.78, 3.18]}, "next_atom_beyond_those_A": 3.88, "Voronoi_volume_A3": 14.3, "from_the_nearest_Rh_site_A": 0.27}, "antisites": ["Al on Rh, 4.2 Å from the empty site", "Rh on Al, 2.5 Å from the empty site"], "element_of_the_empty_site": "Rh", "emptiest_Rh_site_before_it_was_emptied": {"height_A": 3.06, "neighbours_A": {"Al": [2.5, 2.5, 2.57, 2.57, 2.62, 2.62, 2.64, 2.64], "Rh": [2.92, 2.98, 2.98, 2.98, 3.02, 3.15]}, "next_atom_beyond_those_A": 4.17, "Voronoi_volume_A3": 13.3}, "nearest_atom_to_that_site_now_A": 2.11, "Zn_to_that_A": 3.23, "host_atoms_well_off_their_sites": 2, "over_the_lowest_form_eV": {"r²SCAN": 2.79}}], "main_hops": [{"hop": 1, "between_forms": ["C", "B"], "atoms_that_move_A": [["Rh", 2.93], ["Zn", 1.45]], "Zn_at_the_top": {"height_A": 0.02, "neighbours_A": {"Rh": [2.44, 2.59, 2.65, 2.66], "Al": [2.6, 2.66, 2.69]}, "next_atom_beyond_those_A": 3.14, "Voronoi_volume_A3": 16.4}, "top_over_its_two_ends_eV": {"r²SCAN": [1.44, 1.52]}, "top_over_the_lowest_form_eV": {"r²SCAN": 1.61}}, {"hop": 2, "between_forms": ["G", "D"], "atoms_that_move_A": [["Zn", 2.52], ["Al", 2.37], ["Rh", 2.21]], "Zn_at_the_top": {"height_A": 1.4, "neighbours_A": {"Rh": [2.46, 2.58], "Al": [2.56, 2.61, 2.68, 2.82, 3.1, 3.11]}, "next_atom_beyond_those_A": 3.31, "Voronoi_volume_A3": 17.3}, "top_over_its_two_ends_eV": {"r²SCAN": [0.97, 2.09]}, "top_over_the_lowest_form_eV": {"r²SCAN": 3.76}}, {"hop": 3, "between_forms": ["F", "E"], "atoms_that_move_A": [["Rh", 2.95]], "Rh_at_the_top": {"height_A": 0.05, "neighbours_A": {"Al": [2.35, 2.36, 2.51, 2.55]}, "next_atom_beyond_those_A": 3.14, "Voronoi_volume_A3": 19.1}, "top_over_its_two_ends_eV": {"r²SCAN": [2.08, 2.17]}, "top_over_the_lowest_form_eV": {"r²SCAN": 4.27}}], "lowest_route_along_[001]": {"hops_in_a_repeat": 5, "repeat_A": {"[001]": 2.98, "[1-30]": 0.0}, "highest_hop": 1, "migration_barrier_eV": {"r²SCAN": 1.61, "PBEsol": 1.55, "RPBE": 1.35}}, "lowest_route_along_[1-30]": {"hops_in_a_repeat": 21, "repeat_A": {"[001]": 0.0, "[1-30]": 9.42}, "highest_hop": 3, "migration_barrier_eV": {"r²SCAN": 4.27, "PBEsol": 4.15, "RPBE": 3.8}}}], "result": {"in the perfect crystal": {"migration_barrier_eV": {"r²SCAN": 3.59, "PBEsol": 3.5, "RPBE": 3.13}}, "along [001]": {"migration_barrier_eV": {"r²SCAN": 1.61, "PBEsol": 1.55, "RPBE": 1.35}}, "along [1-30]": {"migration_barrier_eV": {"r²SCAN": 4.27, "PBEsol": 4.15, "RPBE": 3.8}}, "segregation_energy_eV_negative_if_bound": {"r²SCAN": -1.7, "PBEsol": -1.67, "RPBE": -1.56}, "easiest_top_over_the_lowest_state_in_the_perfect_crystal_eV": {"r²SCAN": -0.08, "PBEsol": -0.12, "RPBE": -0.22}, "easiest_direction_less_the_perfect_crystal_eV": {"r²SCAN": -1.98, "PBEsol": -1.95, "RPBE": -1.79}, "agreement": "The methods agree on the sign. In r²SCAN, PBEsol and RPBE the migration barrier is lower along the boundary. They span 0.19 eV, or 10% of the largest.", "with_the_segregation_energy_counted": {"about": "That difference plus the segregation energy is the change in the activation energy of the flux that this defect carries, while it's dilute and in equilibrium with the perfect crystal. A strongly bound one soon fills its sites, and then gains less. Another defect may carry more.", "easiest_direction_less_the_perfect_crystal_eV": {"r²SCAN": -3.68, "PBEsol": -3.62, "RPBE": -3.35}, "agreement": "The methods agree on the sign. In r²SCAN, PBEsol and RPBE that flux has a lower activation energy along the boundary. They span 0.33 eV, or 9% of the largest."}, "log10_rates": {"about": "The common logarithm of (kT/h) exp(−E/kT), per second, with that migration barrier as E. The prefactor is assumed, and entropies and correlation are left out, so it may be off by a few powers of ten. It's for a defect that is already there.", "at_100_C": {"easiest direction": {"r²SCAN": -8.9, "PBEsol": -8.0, "RPBE": -5.3, "spread": 3.6}, "perfect crystal": {"r²SCAN": -35.6, "PBEsol": -34.4, "RPBE": -29.4, "spread": 6.2}}, "at_400_C": {"easiest direction": {"r²SCAN": 1.1, "PBEsol": 1.5, "RPBE": 3.0, "spread": 1.9}, "perfect crystal": {"r²SCAN": -13.7, "PBEsol": -13.1, "RPBE": -10.3, "spread": 3.4}}}}, "structures": {"of": "Zn in place of Rh, with one Rh vacancy, at the boundary, relaxed in r²SCAN", "cell_A": [[8.9356, 0.0, 0.0], [0.0, 9.419, 0.0], [0.0, 0.0, 25.4271]], "boundary_at_z_A": 12.71, "symbols": "Al Al Al Al Al Al Al Al Al Al Al Al Al Al Al Rh Rh Rh Rh Rh Rh Rh Rh Rh Al Al Al Al Al Al Al Al Al Al Al Al Al Al Al Al Al Al Al Al Al Al Al Al Al Al Al Al Al Al Al Al Al Al Al Al Al Al Al Al Al Al Al Al Al Al Al Al Al Al Al Al Al Al Al Al Al Al Al Al Al Al Al Rh Rh Rh Rh Rh Rh Rh Rh Rh Rh Rh Rh Rh Rh Rh Rh Rh Rh Rh Rh Rh Rh Rh Rh Rh Rh Rh Rh Rh Rh Rh Rh Rh Rh Rh Rh Rh Rh Rh Rh Rh Rh Rh Rh Rh Rh Rh Rh Rh Rh Rh Rh Rh Rh Rh Rh Rh Rh Rh Rh Rh Rh Rh Rh Rh Rh Rh Zn", "lowest_form_A": [[1.49, 8.92, 0.0], [1.49, 6.07, 1.3], [1.49, 3.24, 1.94], [1.49, 3.24, 23.49], [1.49, 6.07, 24.12], [4.47, 8.92, 0.0], [4.47, 6.07, 1.3], [4.47, 3.24, 1.94], [4.47, 3.24, 23.49], [4.47, 6.07, 24.12], [7.45, 8.92, 0.0], [7.45, 6.07, 1.3], [7.45, 3.24, 1.94], [7.45, 3.24, 23.49], [7.45, 6.07, 24.12], [0.0, 4.36, 0.0], [0.0, 1.32, 1.29], [0.0, 1.32, 24.13], [2.98, 4.36, 0.0], [2.98, 1.32, 1.29], [2.98, 1.32, 24.13], [5.96, 4.36, 0.0], [5.96, 1.32, 1.29], [5.96, 1.32, 24.13], [1.49, 0.45, 3.06], [1.49, 7.06, 3.98], [1.49, 4.21, 4.96], [1.49, 1.42, 5.88], [1.49, 7.99, 6.87], [1.49, 5.22, 7.79], [1.49, 2.36, 8.76], [1.57, 8.99, 9.67], [1.55, 6.12, 10.8], [1.48, 3.31, 11.42], [1.52, 0.57, 12.75], [1.48, 3.35, 14.02], [1.5, 6.19, 14.61], [1.52, 8.96, 15.7], [1.5, 2.36, 16.68], [1.49, 5.21, 17.65], [1.49, 8.0, 18.56], [1.49, 1.42, 19.54], [1.49, 4.21, 20.47], [1.49, 7.06, 21.45], [1.49, 0.45, 22.36], [4.47, 0.45, 3.06], [4.47, 7.06, 3.98], [4.47, 4.2, 4.96], [4.46, 1.42, 5.87], [4.46, 7.99, 6.86], [4.46, 5.21, 7.78], [4.46, 2.34, 8.75], [4.43, 8.94, 9.75], [4.44, 6.22, 10.85], [4.47, 3.33, 11.42], [4.45, 0.51, 12.71], [4.49, 3.35, 14.02], [4.46, 6.19, 14.62], [4.44, 8.96, 15.72], [4.47, 2.36, 16.69], [4.47, 5.22, 17.65], [4.47, 8.0, 18.57], [4.47, 1.42, 19.54], [4.47, 4.21, 20.47], [4.47, 7.06, 21.45], [4.47, 0.45, 22.36], [7.45, 0.45, 3.06], [7.45, 7.06, 3.98], [7.45, 4.21, 4.96], [7.44, 1.42, 5.88], [7.45, 7.99, 6.86], [7.45, 5.22, 7.79], [7.45, 2.35, 8.75], [7.38, 9.01, 9.58], [7.38, 6.07, 10.75], [7.45, 3.31, 11.42], [7.42, 0.61, 12.78], [7.44, 3.36, 14.02], [7.45, 6.19, 14.64], [7.46, 8.97, 15.75], [7.45, 2.37, 16.69], [7.45, 5.22, 17.65], [7.45, 8.0, 18.57], [7.45, 1.42, 19.54], [7.45, 4.21, 20.47], [7.45, 7.06, 21.45], [7.45, 0.45, 22.36], [0.0, 7.96, 2.09], [-0.0, 5.1, 3.07], [0.0, 2.35, 4.03], [0.0, 8.93, 4.98], [0.0, 6.12, 5.91], [0.0, 3.31, 6.87], [0.0, 0.48, 7.77], [0.02, 7.11, 8.86], [0.0, 4.3, 9.67], [0.01, 1.36, 10.64], [0.0, 5.08, 12.69], [0.01, 8.1, 13.92], [-0.0, 1.46, 14.8], [0.0, 4.32, 15.76], [0.01, 7.07, 16.69], [0.01, 0.48, 17.65], [0.0, 3.31, 18.57], [0.0, 6.12, 19.55], [0.0, 8.94, 20.46], [0.0, 2.35, 21.4], [0.0, 5.11, 22.36], [0.0, 7.96, 23.34], [2.98, 7.96, 2.09], [2.98, 5.1, 3.06], [2.98, 2.35, 4.03], [2.98, 8.93, 4.97], [2.97, 6.11, 5.88], [2.98, 3.3, 6.87], [2.99, 0.47, 7.77], [2.98, 7.08, 8.78], [2.99, 4.32, 9.67], [2.98, 1.42, 10.64], [2.98, 5.04, 12.71], [2.99, 8.11, 13.83], [2.99, 1.46, 14.78], [2.98, 4.31, 15.76], [2.98, 7.06, 16.68], [2.98, 0.47, 17.64], [2.98, 3.31, 18.57], [2.98, 6.12, 19.55], [2.98, 8.94, 20.46], [2.98, 2.35, 21.4], [2.98, 5.11, 22.36], [2.98, 7.96, 23.34], [5.96, 7.96, 2.08], [5.96, 5.11, 3.07], [5.96, 2.35, 4.03], [5.96, 8.93, 4.96], [5.96, 6.11, 5.88], [5.96, 3.3, 6.86], [5.94, 0.48, 7.75], [5.95, 7.06, 8.72], [5.94, 4.27, 9.65], [5.95, 1.43, 10.66], [6.04, 8.06, 11.42], [5.96, 5.07, 12.71], [5.96, 8.1, 13.98], [5.96, 1.46, 14.81], [5.96, 4.32, 15.77], [5.96, 7.07, 16.71], [5.96, 0.48, 17.65], [5.96, 3.31, 18.57], [5.96, 6.12, 19.56], [5.96, 8.94, 20.46], [5.96, 2.35, 21.4], [5.96, 5.11, 22.36], [5.96, 7.96, 23.34], [-0.11, 8.1, 11.49]], "top_of_the_easiest_route_A": [[1.49, 8.92, 0.0], [1.49, 6.07, 1.3], [1.49, 3.24, 1.94], [1.49, 3.24, 23.49], [1.49, 6.07, 24.12], [4.47, 8.92, 0.0], [4.47, 6.07, 1.3], [4.47, 3.24, 1.94], [4.47, 3.24, 23.49], [4.47, 6.07, 24.12], [7.45, 8.92, 0.0], [7.45, 6.07, 1.3], [7.45, 3.24, 1.94], [7.45, 3.24, 23.49], [7.45, 6.07, 24.12], [0.0, 4.36, 0.0], [0.0, 1.32, 1.29], [0.0, 1.32, 24.13], [2.98, 4.36, 0.0], [2.98, 1.32, 1.29], [2.98, 1.32, 24.13], [5.96, 4.36, 0.0], [5.96, 1.32, 1.29], [5.96, 1.32, 24.13], [1.49, 0.46, 3.06], [1.49, 7.08, 3.97], [1.49, 4.23, 4.95], [1.49, 1.44, 5.88], [1.5, 8.04, 6.86], [1.5, 5.26, 7.77], [1.5, 2.41, 8.73], [1.48, 8.99, 9.78], [1.46, 6.29, 10.87], [1.49, 3.42, 11.39], [1.46, 0.77, 12.55], [1.5, 3.29, 14.0], [1.48, 5.96, 14.78], [1.49, 8.98, 15.87], [1.48, 2.3, 16.68], [1.49, 5.16, 17.67], [1.49, 7.96, 18.59], [1.48, 1.39, 19.55], [1.48, 4.18, 20.48], [1.49, 7.04, 21.46], [1.49, 0.44, 22.37], [4.47, 0.46, 3.06], [4.47, 7.08, 3.97], [4.47, 4.23, 4.95], [4.47, 1.44, 5.89], [4.47, 8.04, 6.86], [4.47, 5.27, 7.77], [4.46, 2.41, 8.72], [4.46, 9.02, 9.67], [4.46, 6.22, 10.8], [4.48, 3.41, 11.4], [4.45, 0.55, 12.69], [4.47, 3.31, 14.01], [4.42, 6.17, 14.65], [4.42, 8.91, 15.72], [4.46, 2.29, 16.68], [4.46, 5.18, 17.67], [4.46, 7.96, 18.58], [4.47, 1.39, 19.55], [4.47, 4.18, 20.48], [4.46, 7.04, 21.46], [4.47, 0.44, 22.37], [7.45, 0.46, 3.06], [7.45, 7.08, 3.97], [7.45, 4.23, 4.95], [7.45, 1.44, 5.89], [7.46, 8.04, 6.85], [7.46, 5.26, 7.76], [7.45, 2.42, 8.72], [7.52, 9.01, 9.73], [7.42, 6.19, 10.67], [7.44, 3.43, 11.4], [7.36, 0.72, 12.64], [7.42, 3.31, 14.01], [7.41, 6.1, 14.76], [7.48, 8.9, 15.69], [7.43, 2.28, 16.67], [7.44, 5.18, 17.66], [7.44, 7.96, 18.57], [7.43, 1.39, 19.55], [7.44, 4.18, 20.48], [7.44, 7.04, 21.45], [7.44, 0.44, 22.37], [0.0, 7.97, 2.08], [0.0, 5.12, 3.06], [0.0, 2.37, 4.03], [0.0, 8.96, 4.97], [0.01, 6.14, 5.86], [0.01, 3.34, 6.85], [0.01, 0.52, 7.78], [0.02, 7.13, 8.75], [0.01, 4.41, 9.66], [-0.0, 1.53, 10.59], [0.0, 5.07, 12.76], [-0.01, 1.35, 14.72], [-0.02, 4.22, 15.78], [0.01, 7.04, 16.66], [-0.02, 0.44, 17.66], [-0.01, 3.26, 18.57], [-0.0, 6.08, 19.56], [-0.01, 8.91, 20.46], [-0.0, 2.33, 21.4], [-0.0, 5.09, 22.37], [-0.0, 7.96, 23.34], [2.98, 7.97, 2.08], [2.98, 5.12, 3.06], [2.98, 2.37, 4.02], [2.98, 8.96, 4.96], [2.98, 6.15, 5.87], [2.98, 3.34, 6.85], [2.98, 0.52, 7.78], [2.98, 7.12, 8.74], [2.98, 4.37, 9.65], [2.99, 1.52, 10.62], [3.03, 8.14, 11.54], [2.98, 5.08, 12.74], [1.45, 8.05, 13.71], [2.96, 1.35, 14.76], [2.99, 4.24, 15.79], [2.98, 7.03, 16.68], [2.98, 0.44, 17.67], [2.98, 3.26, 18.57], [2.97, 6.08, 19.57], [2.98, 8.91, 20.46], [2.98, 2.33, 21.4], [2.98, 5.09, 22.37], [2.98, 7.96, 23.34], [5.96, 7.97, 2.08], [5.96, 5.12, 3.06], [5.96, 2.37, 4.02], [5.96, 8.96, 4.96], [5.96, 6.15, 5.87], [5.96, 3.34, 6.84], [5.97, 0.52, 7.77], [5.97, 7.12, 8.71], [5.95, 4.35, 9.63], [5.96, 1.51, 10.6], [6.01, 8.14, 11.42], [5.96, 5.12, 12.75], [5.94, 8.02, 14.0], [5.94, 1.38, 14.76], [5.94, 4.24, 15.79], [5.95, 7.03, 16.71], [5.95, 0.43, 17.65], [5.95, 3.26, 18.57], [5.95, 6.09, 19.55], [5.96, 8.91, 20.46], [5.96, 2.33, 21.4], [5.96, 5.1, 22.36], [5.96, 7.96, 23.34], [-0.72, 7.62, 12.69]]}, "notes_on_the_results": {"doubts": ["For Zn in place of Rh, with one Rh vacancy, at the boundary: its route along [1-30] passes a form with an atom on another element's site, and such routes weren't sought systematically."]}, "run_times": ["search for forms and paths on the learned potential PET-MAD, 2 runs (155 atoms): 38 to 5,037 s each on 16 vCPUs (AMD EPYC, AMD EPYC 9755).", "r²SCAN relaxations of forms, paths and saddles in the DFT code, 20 runs (155 atoms): 12 to 136 s each on one H100.", "force constants on the learned potential PET-MAD, from which DFT's optimiser starts, 16 runs (155 atoms): 32 to 358 s each on 8 vCPUs (AMD EPYC, AMD EPYC 9755, Intel Xeon).", "search for forms and paths on the learned potential PET-MAD, 13 runs (127 to 155 atoms): 2 to 465 s each on 8 vCPUs (AMD EPYC, AMD EPYC 9755, Intel Xeon).", "r²SCAN single point, with a search for lower electronic states, in the DFT code, 18 runs (127 to 432 atoms): 30 to 130 s each on one H100.", "PBEsol stresses of the perfect crystal, for its lattice, in the DFT code (2 atoms): 10 s on 16 vCPUs (AMD EPYC).", "PBEsol single point, with a search for lower electronic states, in the DFT code, 6 runs (127 to 155 atoms): 20 to 28 s each on one H100.", "RPBE stresses of the perfect crystal, for its lattice, in the DFT code (2 atoms): 8 s on 16 vCPUs (AMD EPYC).", "RPBE single point, with a search for lower electronic states, in the DFT code, 6 runs (127 to 155 atoms): 18 to 27 s each on one H100.", "r²SCAN single point, with a search for lower electronic states, in the DFT code (156 atoms): 38 s on one H200.", "PBEsol single point, with a search for lower electronic states, in the DFT code (156 atoms): 18 s on one H200.", "RPBE single point, with a search for lower electronic states, in the DFT code (156 atoms): 21 s on one H200.", "r²SCAN relaxations of forms, paths and saddles in the DFT code, 5 runs (127 atoms): 213 to 697 s each on 8 vCPUs (AMD EPYC 9755).", "r²SCAN single point, with a search for lower electronic states, in the DFT code (128 atoms): 207 s on 16 vCPUs (AMD EPYC).", "PBEsol single point, with a search for lower electronic states, in the DFT code (128 atoms): 87 s on 16 vCPUs (AMD EPYC).", "RPBE single point, with a search for lower electronic states, in the DFT code (128 atoms): 80 s on 16 vCPUs (AMD EPYC).", "r²SCAN relaxation (127 atoms): 136 s on 8 vCPUs (AMD EPYC 9755).", "r²SCAN relaxation (431 atoms): 16 s on one H100."]}